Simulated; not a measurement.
{"title": "On FeCl₂(10-14), Zn(C₂H₅)₂ hands one C₂H₅ to one Fe atom, and leaves with one of the surface's halogen atoms", "sort": "barrier of a ligand exchange", "process": "A model of a step in thermal atomic layer etching. Materials and reagents are varied systematically, so this pair needn't be a known or workable etch.", "equation": "Cl* + Zn(C₂H₅)₂ → C₂H₅* + ZnCl(C₂H₅)", "notation": "A star marks what is bound to the surface. Each gas is the one written molecule, though some would condense or form dimers, as those of Al and Ga do strongly.", "surface": "FeCl₂(10-14). The reacting atom is one of the top Fe atoms, chosen for its low coordination. It starts with 5 Cl as neighbours, of which no Cl is terminal. Only paths that hand the ligand to that atom were searched.", "series": [{"series": "On chlorides, heavier halides and chlorinated surfaces, Zn(C₂H₅)₂ hands one C₂H₅ to a metal atom, and leaves with one of the surface's halogen atoms", "what_changes": "the surface", "here": "FeCl₂(10-14)"}, {"series": "On the (10-14) face of a dichloride of the CdCl₂ type, Zn(C₂H₅)₂ hands one C₂H₅ to a metal atom, and leaves with one of the surface's halogen atoms", "what_changes": "the compound", "here": "FeCl₂"}], "method": {"slab": "The slab was cut from the crystal, at r²SCAN+rVV10's lattice, as a stoichiometric and nonpolar one whose ending the learned potential PET-MAD chose. Both its sides were relaxed in r²SCAN+rVV10 before its lowest atoms were held. Its ions start in high spin, all parallel. The searches for lower electronic states keep that order, and no Hubbard U is used. For this record DFT relaxed all but the 18 held atoms of the slab's 72 (Fe₂₄Cl₄₈), in a periodic cell of 12.71 by 12.71 Å at 68° (1.50 nm²) that is 25 Å high.", "dft": "Plane-wave PAW DFT, with a cutoff of 510 eV (around which the plane waves fade out), the Γ point alone, Gaussian smearing of 0.02 eV and a dipole correction. Each gas is one molecule in a box, at the same cutoff. Structures were converged on r²SCAN+rVV10's own forces, to 0.03 eV/Å unless a doubt says otherwise, by our optimiser, in which a learned potential only chooses the next point. Each energy is then a single point with a search for lower electronic states, magnetic ones included. The values in HSE06-D3(BJ), rev-vdW-DF2 and RPBE are such single points on r²SCAN+rVV10's structures, and not those methods' own minima or saddles. RPBE has no dispersion term, so can put a state that dispersion binds, as it does a large adsorbed molecule, far too high.", "search": "Paths were searched with the potential PET-MAD (PET-MAD-S 1.6, learned from r²SCAN without spin), with D3(BJ) added. From 32 choices of reacting atoms it relaxed 259 poses with the bonds half made, tried to climb from 49 of them to saddles, and drove the bonds from 20 other starts, and found 56 paths, repeats included. The choices were of these sorts: Zn goes to a bridging Cl of the same Fe atom; Zn goes to a bridging Cl that isn't bonded to that Fe atom. 3 of the lowest paths were then tried in DFT. The record gives one that runs downhill from the gas if there is one, and otherwise the lowest, preferring those without side reactions. Each saddle has a negative curvature in DFT, and was followed down on both sides. A lower path, or another reaction altogether, may exist. Any barrier between the gas and the path's start wasn't searched for in DFT. Where a path's products lie above its saddle, it was ranked mostly by their energy in the potential. That potential was shown Mg in place of Fe, and Zn for the reacting atom. The potential also searched for deeper bound states, from about 30 starts in which the ligand had already passed. In r²SCAN+rVV10, none had a rise to the products over 0.1 eV above the path's largest.", "zero_point_terms": "They are harmonic, from the vibrations of 16 atoms at and around the reacting bonds, with all the others held. None is given for a value whose free molecule isn't wholly among those atoms.", "warnings": "The optimiser's points go through the program's interface for dynamics, which can warn of a trajectory's energy whenever the search jumps to an unrelated structure. A real change of electronic state at a given structure shows against its single point, and is then listed as a doubt."}, "known_errors": ["This sort missed our check against the temperatures at which chlorosilanes begin to exchange Cl for F on fluoride powders, which tests only an order. Over 14 cases, the path's highest point over the free reagent in r²SCAN+rVV10 put 16 of 22 like pairs (73%) in the measured order, where the mark was 75% and chance gives 50%. No other reagent or sort of surface was tested. Si(CH₃)₄, which doesn't react, lay above SiCl₄ on 5 of the 5 fluorides that have both values, where the mark was 5 of 6. No single step's measured barrier was found.", "A search with twice the effort and another seed led DFT to a highest saddle or a product over 0.1 eV lower in 8 of 28 repeated cases (by up to 1.19 eV), and to another sort of outcome in 3. On bare oxides alone, it found a lower one in 4 of 7. A finer k-mesh changed 14 cases' energies by 0.003 eV on average (0.4% of their mean size), and by at most 0.01.", "Molecules and crystals passed our check of the changes between like cases, against measured or tabulated enthalpies, which include the vibrations that these energies lack. r²SCAN+rVV10's mean errors, with their shares of the enthalpies' mean size, were 0.17 eV (5%) for 19 sublimations of halides, 0.10 eV (9%) for 13 gaseous dimers and adducts, 0.31 eV (33%) for 9 gas reactions that each exchange two to four F for Cl (half of it from InF₃ alone) and 0.33 eV (35%) for 4 reactions that form gaseous acetylacetonates. In the first two groups its values mostly lie above the enthalpies. On r²SCAN+rVV10's structures the four shares were 4, 8, 50 and 52% in HSE06-D3(BJ); 11, 10, 39 and 46% in rev-vdW-DF2; 43, 42, 41 and 53% in RPBE; 4, 5, 35 and 24% in ωB97M-V.", "Energies are electronic ones, extrapolated to no smearing, with no zero-point, thermal or entropy terms and no spin–orbit coupling. They hold for this slab and coverage, and the slab's size wasn't varied for this case."], "doubts": ["Some of these results are doubtful; see the notes after them."], "reacting_bonds": {"site_and_mechanism": "Zn goes to a bridging Cl of the same Fe atom", "bonds_to_form": ["C81–Fe22", "Zn73–Cl62"], "bonds_to_break": ["Zn73–C81"], "bonds_free_to_break_or_stay": ["Cl62–Fe14", "Cl62–Fe22"]}, "outcome": "One saddle was found on the path. The step's largest rise is from the adsorbed complex to the products apart.", "values": [{"quantity": "barrier", "definition": "The energy of the saddle less that of the adsorbed complex. The path itself starts 0.28 eV above the latter, and no barrier between those two was calculated.", "eV": {"r²SCAN+rVV10": 0.76, "HSE06-D3(BJ)": 0.65, "rev-vdW-DF2": 0.63, "RPBE": 0.53}, "agreement": "The slab's 3 methods with dispersion span 0.13 eV, or 17% of r²SCAN+rVV10's value.", "zero_point_term_to_add_eV": {"r²SCAN+rVV10": -0.04}}, {"quantity": "saddle's energy from the gas", "definition": "The energy of the saddle less that of the reactants apart. It's negative where the saddle lies below the gas's level.", "eV": {"r²SCAN+rVV10": -0.04, "HSE06-D3(BJ)": 0.01, "rev-vdW-DF2": 0.07, "RPBE": 0.96}, "agreement": "The slab's 3 methods with dispersion disagree on the sign, and span 0.11 eV. RPBE, without dispersion, has the opposite sign to r²SCAN+rVV10."}, {"quantity": "reverse barrier", "definition": "The energy of the saddle less that of the path's end.", "eV": {"r²SCAN+rVV10": 0.31, "HSE06-D3(BJ)": 0.15, "rev-vdW-DF2": 0.35, "RPBE": 0.29}, "agreement": "The slab's 3 methods with dispersion span 0.20 eV, or 65% of r²SCAN+rVV10's value.", "zero_point_term_to_add_eV": {"r²SCAN+rVV10": -0.02}}, {"quantity": "largest rise", "definition": "Each method's own largest rise from one state to a later one, between the reactants and the products, among the states that it calculated. In r²SCAN+rVV10 it's from the adsorbed complex to the products apart.", "eV": {"r²SCAN+rVV10": 1.43, "HSE06-D3(BJ)": 1.4, "rev-vdW-DF2": 1.12, "RPBE": 0.96}, "agreement": "The slab's 3 methods with dispersion span 0.31 eV, or 22% of r²SCAN+rVV10's value."}, {"quantity": "adsorption energy", "definition": "The energy of the adsorbed complex less that of the reactants apart. It's negative where the gas binds, before it reacts. Only places near the reacting sites were searched.", "eV": {"r²SCAN+rVV10": -0.8, "HSE06-D3(BJ)": -0.64, "rev-vdW-DF2": -0.56, "RPBE": 0.43}, "agreement": "The slab's 3 methods with dispersion agree on the sign, and span 0.24 eV, or 30% of r²SCAN+rVV10's value. RPBE, without dispersion, has the opposite sign to r²SCAN+rVV10."}, {"quantity": "reaction energy", "definition": "The energy of the products apart less that of the reactants apart. It's negative where the step releases energy. The surface after was relaxed from this path's end, and may not be in its lowest form.", "eV": {"r²SCAN+rVV10": 0.63, "HSE06-D3(BJ)": 0.76, "rev-vdW-DF2": 0.56, "RPBE": 0.69}, "agreement": "The slab's 3 methods with dispersion agree on the sign, and span 0.20 eV, or 32% of r²SCAN+rVV10's value. RPBE, without dispersion, has the same sign as r²SCAN+rVV10."}, {"quantity": "reaction energy before anything leaves", "definition": "The energy of the path's end less that of the reactants apart.", "eV": {"r²SCAN+rVV10": -0.35, "HSE06-D3(BJ)": -0.14, "rev-vdW-DF2": -0.28, "RPBE": 0.68}, "agreement": "The slab's 3 methods with dispersion agree on the sign, and span 0.21 eV, or 60% of r²SCAN+rVV10's value. RPBE, without dispersion, has the opposite sign to r²SCAN+rVV10."}, {"quantity": "desorption energy of what leaves", "definition": "The energy of the products apart less that of the path's end. It includes the surface's relaxation afterwards, and no barrier to it was searched for.", "eV": {"r²SCAN+rVV10": 0.98, "HSE06-D3(BJ)": 0.9, "rev-vdW-DF2": 0.83, "RPBE": 0.01}, "agreement": "The slab's 3 methods with dispersion agree on the sign, and span 0.15 eV, or 15% of r²SCAN+rVV10's value."}, {"quantity": "reaction energy once the surface has settled", "definition": "The same equation's energy, with the surface after in the lowest form that a separate search found for the ligand on that atom. It was relaxed by DFT, at a cutoff of 570 eV throughout, and no path to it was calculated. This record's doubts don't cover that form.", "eV": {"r²SCAN+rVV10": 0.56, "rev-vdW-DF2": 0.44, "RPBE": 0.53}, "agreement": "The slab's 2 methods with dispersion agree on the sign, and span 0.12 eV, or 21% of r²SCAN+rVV10's value. RPBE, without dispersion, has the same sign as r²SCAN+rVV10."}], "rate_constants": {"about": "log₁₀ of rates in s⁻¹ over one saddle at one site, by harmonic transition-state theory. Each takes its method's energies, and r²SCAN+rVV10's quantum vibrations of the atoms that the zero-point terms cover, with those under 50 cm⁻¹ raised to that. The spread is that of the methods with dispersion. It isn't the whole error, since tunnelling, other paths, anharmonic motion and the other atoms' entropy are left out. None is given where a barrier is too low for the theory, or from a molecule that the method binds by under 3kT. They haven't been checked against measurements, and aren't rates of growth or etching.", "tables": [{"of": "From the adsorbed complex over the saddle. The molecule can desorb instead, so this doesn't rank gases by how readily they react. The products lie above this saddle, so the whole step can be far slower.", "rates": [{"celsius": 150, "log10_per_second": {"r²SCAN+rVV10": 4.0, "HSE06-D3(BJ)": 5.4, "rev-vdW-DF2": 5.6, "RPBE": null}, "spread_in_decades": 1.6}, {"celsius": 250, "log10_per_second": {"r²SCAN+rVV10": 5.7, "HSE06-D3(BJ)": 6.8, "rev-vdW-DF2": 7.0, "RPBE": null}, "spread_in_decades": 1.3}, {"celsius": 350, "log10_per_second": {"r²SCAN+rVV10": 6.9, "HSE06-D3(BJ)": 7.8, "rev-vdW-DF2": 7.9, "RPBE": null}, "spread_in_decades": 1.0}]}, {"of": "Backwards from the path's end over the saddle. The molecule can desorb instead, so this doesn't rank gases by how readily they react.", "rates": [{"celsius": 150, "log10_per_second": {"r²SCAN+rVV10": 8.8, "HSE06-D3(BJ)": 10.7, "rev-vdW-DF2": 8.4, "RPBE": null}, "spread_in_decades": 2.3}, {"celsius": 250, "log10_per_second": {"r²SCAN+rVV10": 9.5, "HSE06-D3(BJ)": 11.0, "rev-vdW-DF2": 9.2, "RPBE": null}, "spread_in_decades": 1.8}, {"celsius": 350, "log10_per_second": {"r²SCAN+rVV10": 10.0, "HSE06-D3(BJ)": 11.3, "rev-vdW-DF2": 9.7, "RPBE": null}, "spread_in_decades": 1.6}]}]}, "notes": ["HSE06-D3(BJ)'s values are less sure, since the program warned of the surface before the step, the saddle, the path's end, the adsorbed complex and the surface after the step (dispersion reference change).", "D3's coefficients for Fe switch near these structures, by a step of about 0.16 eV for each such atom, so HSE06-D3(BJ)'s values, and any that build on them, are less sure."], "states": {"about": "All of these are r²SCAN+rVV10's, unless a key names another method. An atom's number is its place in the cell, and a bonded neighbour is any atom within about 1.3 times the sum of the covalent radii, which at a saddle can be a mere contact. Energies count from the surface before the step, with any arriving gas far away. An imaginary wavenumber is from DFT's curvature along a direction that the optimiser's model gave, so its size is a lower limit. Stiff vibrations are the harmonic ones above 1300 cm⁻¹, of the atoms around the reacting bonds alone. Atoms' moments are Hirshfeld's. A slab's gap and edges are those of the whole thin slab at its k-points, surface states and underside included, so they aren't the material's own. Where a molecule has no bound empty level, its LUMO is a state of its box. The dipole is the whole cell's, and is positive where its positive end is on top.", "in_order": [{"state": "the surface before the step", "is": "a minimum", "lengths_Å": {"Cl62–Fe14": 2.4, "Cl62–Fe22": 2.31}, "bonded_neighbours_Å": {"Fe14": "Cl63 2.31, Cl44 2.39, Cl62 2.40, Cl60 2.40, Cl45 2.60", "Fe22": "Cl62 2.31, Cl58 2.39, Cl61 2.40, Cl59 2.41, Cl60 2.60", "Cl62": "Fe22 2.31, Fe14 2.40"}, "bader_charges_e": {"Fe14": 1.3, "Fe22": 1.3, "Cl62": -0.64}, "moments_muB": {"cell": 96.0, "Fe22": 3.62}, "gap_eV": {"r²SCAN+rVV10": 0.73, "HSE06-D3(BJ)": 3.29}, "band_edges_from_the_vacuum_eV": {"r²SCAN+rVV10": {"highest_filled": -5.53, "lowest_empty": -4.8}, "HSE06-D3(BJ)": {"highest_filled": -7.01, "lowest_empty": -3.72}}, "dipole_e_Å": 0.0}, {"state": "the arriving gas", "is": "a molecule of ZnC₄H₁₀", "lengths_Å": {"Zn73–C81": 1.93}, "stiff_vibrations_per_cm": [1447, 3002, 3037], "bonded_neighbours_Å": {"Zn73": "C74 1.93, C81 1.93", "C81": "H83 1.10, H84 1.10, C82 1.53, Zn73 1.93"}, "bader_charges_e": {"Zn73": 0.78, "C81": -0.31}, "homo_lumo_gap_eV": {"r²SCAN+rVV10": 5.2, "HSE06-D3(BJ)": 5.56}}, {"state": "the adsorbed complex", "is": "a minimum off the path, the lowest that was found with the gas whole, which may lie at another site", "energy_eV": -0.8, "lengths_Å": {"Zn73–C81": 2.05, "Zn73–Fe22": 2.61, "C81–Fe22": 2.28}, "stiff_vibrations_per_cm": [1425, 2941, 2996], "bonded_neighbours_Å": {"Fe22": "C81 2.28, Cl62 2.45, Cl61 2.48, Cl59 2.50, Cl58 2.56, Cl60 2.58", "Zn73": "C74 1.93, C81 2.05, Cl62 2.66, Cl61 2.75", "C81": "H84 1.10, H83 1.10, C82 1.53, Zn73 2.05, Fe22 2.28"}, "bader_charges_e": {"Fe22": 1.27, "Zn73": 0.86, "C81": -0.44, "sum over the atoms from the gas": 0.11}, "moments_muB": {"cell": 96.0, "Fe22": 3.58}, "gap_eV": {"r²SCAN+rVV10": 0.75, "HSE06-D3(BJ)": 3.09}, "dipole_e_Å": 0.29, "other_bonds_since_the_reactants": "Cl61–Zn73 formed"}, {"state": "the path's start", "is": "a minimum", "energy_eV": -0.52, "lengths_Å": {"C81–Fe22": 2.66, "Zn73–Cl62": 2.94, "Zn73–C81": 1.95, "Cl62–Fe14": 2.38, "Cl62–Fe22": 2.39}}, {"state": "the saddle", "is": "a saddle", "energy_eV": -0.04, "lengths_Å": {"C81–Fe22": 2.15, "Zn73–Cl62": 2.53, "Zn73–C81": 2.18, "Cl62–Fe14": 2.42, "Cl62–Fe22": 2.63}, "angles_deg": {"Zn73–C81–Fe22": 112, "Cl62–Fe22–C81": 79, "C81–Zn73–Cl62": 81, "Fe14–Cl62–Zn73": 99, "Fe22–Cl62–Zn73": 88}, "imaginary_wavenumber_per_cm": 250, "stiff_vibrations_per_cm": [1401, 2928, 3066], "bonded_neighbours_Å": {"Fe14": "Cl63 2.32, Cl44 2.37, Cl60 2.37, Cl62 2.42, Cl45 2.59", "Fe22": "C81 2.15, Cl61 2.43, Cl59 2.45, Cl58 2.50, Cl62 2.63, Cl60 2.70", "Cl62": "Fe14 2.42, Fe22 2.63, Zn73 2.53", "Zn73": "C74 1.93, C81 2.18, Cl62 2.53", "C81": "H84 1.10, H83 1.10, C82 1.51, Fe22 2.15, Zn73 2.18"}, "bader_charges_e": {"Fe14": 1.28, "Fe22": 1.26, "Cl62": -0.67, "Zn73": 0.86, "C81": -0.45}, "moments_muB": {"cell": 96.0, "Fe22": 3.61}, "gap_eV": {"r²SCAN+rVV10": 0.48, "HSE06-D3(BJ)": 2.54}, "dipole_e_Å": 0.48}, {"state": "the path's end", "is": "a minimum", "energy_eV": -0.35, "lengths_Å": {"C81–Fe22": 2.02, "Zn73–Cl62": 2.22, "Zn73–C81": 4.24, "Cl62–Fe14": 2.5, "Cl62–Fe22": 2.71}, "stiff_vibrations_per_cm": [1426, 2986, 3035], "bonded_neighbours_Å": {"Fe14": "Cl60 2.32, Cl63 2.34, Cl44 2.36, Cl62 2.50, Cl45 2.55", "Fe22": "C81 2.02, Cl61 2.41, Cl59 2.47, Cl58 2.70, Cl62 2.71", "Cl62": "Zn73 2.22, Fe14 2.50, Fe22 2.71", "Zn73": "C74 1.93, Cl62 2.22, Cl53 2.68", "C81": "H84 1.10, H83 1.10, C82 1.52, Fe22 2.02"}, "bader_charges_e": {"Fe14": 1.27, "Fe22": 1.23, "Cl62": -0.63, "Zn73": 0.94, "C81": -0.31}, "moments_muB": {"cell": 96.0, "Fe22": 3.69}, "gap_eV": {"r²SCAN+rVV10": 0.19, "HSE06-D3(BJ)": 1.43}, "dipole_e_Å": 0.22, "other_bonds_since_the_reactants": "Cl53–Zn73 formed"}, {"state": "the surface after the step", "is": "a minimum", "lengths_Å": {"C81–Fe22": 2.04}, "stiff_vibrations_per_cm": [1462, 2803, 3002], "bonded_neighbours_Å": {"Fe14": "Cl63 2.30, Cl60 2.32, Cl44 2.37, Cl45 2.51", "Fe22": "C81 2.04, Cl58 2.40, Cl61 2.45, Cl59 2.49, Cl60 2.69", "C81": "H83 1.10, H84 1.12, C82 1.53, Fe22 2.04"}, "bader_charges_e": {"Fe14": 1.28, "Fe22": 1.22, "C81": -0.37}, "moments_muB": {"cell": 96.0, "Fe22": 3.67}, "gap_eV": {"r²SCAN+rVV10": 0.37, "HSE06-D3(BJ)": 2.28}, "band_edges_from_the_vacuum_eV": {"r²SCAN+rVV10": {"highest_filled": -5.02, "lowest_empty": -4.65}, "HSE06-D3(BJ)": {"highest_filled": -5.93, "lowest_empty": -3.65}}, "dipole_e_Å": 0.13}, {"state": "the leaving gas", "is": "a molecule of ZnC₂H₅Cl", "lengths_Å": {"Zn73–Cl62": 2.08}, "bonded_neighbours_Å": {"Cl62": "Zn73 2.08", "Zn73": "C74 1.91, Cl62 2.08"}, "bader_charges_e": {"Cl62": -0.61, "Zn73": 0.89}, "homo_lumo_gap_eV": {"r²SCAN+rVV10": 6.1, "HSE06-D3(BJ)": 6.58}}]}, "structures": {"about": "Positions in Å of the reacting groups and the atoms that hold them, with the vacuum along +z. The minima and saddles are r²SCAN+rVV10's. The slab is periodic in its plane, so two bonded atoms may be printed a cell apart.", "the path's start": "Fe14 14.51 9.92 13.69; Fe22 17.47 11.86 13.93; Cl44 14.52 9.72 11.32; Cl45 13.96 7.38 13.86; Cl53 12.92 15.24 13.87; Cl58 17.45 11.68 11.46; Cl59 19.87 11.34 13.89; Cl60 16.84 9.34 13.88; Cl61 18.10 14.17 13.97; Cl62 15.11 12.17 14.17; Cl63 12.29 10.16 14.28; Zn73 15.42 11.81 17.08; C74 13.57 11.84 17.62; C75 12.73 12.91 16.92; H76 13.53 11.98 18.71; H77 13.14 10.85 17.43; H78 11.68 12.89 17.25; H79 12.72 12.78 15.84; H80 13.10 13.92 17.12; C81 17.30 11.74 16.58; C82 18.42 11.62 17.61; H83 17.44 12.67 16.00; H84 17.36 10.86 15.91; H85 18.31 10.72 18.22; H86 18.41 12.47 18.30; H87 19.41 11.59 17.15", "the saddle": "Fe14 14.51 9.83 13.70; Fe22 17.58 11.86 14.05; Cl44 14.51 9.71 11.33; Cl45 13.97 7.30 13.85; Cl53 12.92 15.25 13.86; Cl58 17.45 11.66 11.56; Cl59 19.96 11.34 13.90; Cl60 16.81 9.28 13.92; Cl61 18.14 14.23 14.02; Cl62 14.96 12.18 14.11; Cl63 12.33 10.06 14.45; Zn73 15.10 12.12 16.64; C74 13.45 12.29 17.64; C75 12.40 13.12 16.89; H76 13.68 12.73 18.61; H77 13.09 11.28 17.82; H78 11.46 13.15 17.45; H79 12.19 12.70 15.91; H80 12.72 14.15 16.74; C81 17.20 11.82 16.17; C82 18.28 11.70 17.22; H83 16.83 12.83 15.96; H84 16.59 10.93 15.98; H85 18.81 10.75 17.11; H86 17.92 11.75 18.25; H87 19.02 12.49 17.09", "the path's end": "Fe14 14.60 9.77 13.69; Fe22 17.60 11.87 14.31; Cl44 14.52 9.71 11.33; Cl45 13.97 7.31 13.88; Cl53 12.96 15.17 13.84; Cl58 17.46 11.66 11.62; Cl59 19.97 11.31 13.90; Cl60 16.85 9.26 13.95; Cl61 18.13 14.21 14.12; Cl62 14.95 12.24 13.83; Cl63 12.41 10.14 14.42; Zn73 13.32 12.88 15.19; C74 12.32 13.15 16.82; C75 11.67 14.53 16.98; H76 13.02 12.96 17.64; H77 11.56 12.36 16.86; H78 11.19 14.63 17.95; H79 10.89 14.69 16.23; H80 12.39 15.34 16.88; C81 17.22 11.63 16.28; C82 18.44 11.18 17.06; H83 16.87 12.61 16.62; H84 16.39 10.92 16.40; H85 18.81 10.21 16.72; H86 18.24 11.08 18.14; H87 19.27 11.89 16.96"}, "notes_on_the_results": {"doubts": ["Another proposed path, which might be lower, came to nothing in DFT. The path has a hump, at which no saddle was found.", "In the path's end the gap has closed, or nearly, so electrons have probably moved in a way that this functional and cell describe poorly."]}, "run_times": ["search for a molecule's low forms with the learned potential OrbMol-v2, 2 runs (9 to 15 atoms): 14 to 43 s each on 8 vCPUs (AMD EPYC).", "search for the step's paths with the learned potential PET-MAD and D3(BJ) (87 atoms): 2,015 s on 16 vCPUs (AMD EPYC).", "r²SCAN+rVV10 relaxation, with the learned potential PET-MAD choosing the steps, 15 runs (72 to 87 atoms): 390 to 5,378 s each on 16 vCPUs (AMD EPYC, AMD EPYC 9755, Intel Xeon, Intel Xeon 6975P-C, Intel Xeon Platinum 8375C).", "r²SCAN+rVV10 single point, with a search for lower electronic states, 18 runs (72 to 87 atoms): 267 to 3,217 s each on 16 vCPUs (AMD EPYC, AMD EPYC 9755, Intel Xeon, Intel Xeon 6975P-C).", "r²SCAN+rVV10 relaxation of a molecule in the DFT code, with the learned potential PET-MAD choosing the steps, 3 runs (9 to 15 atoms): 23 to 32 s each on 8 vCPUs (AMD EPYC, AMD EPYC 9755).", "r²SCAN+rVV10 single point of a molecule in the DFT code, with a search for lower electronic states, 5 runs (9 to 15 atoms): 29 to 53 s each on 8 vCPUs (AMD EPYC, AMD EPYC 9755).", "r²SCAN+rVV10 search for saddles and their ends in the DFT code, with the learned potential PET-MAD choosing the steps (87 atoms): 48,307 s on 16 vCPUs (Intel Xeon 6975P-C).", "rev-vdW-DF2 single point of a molecule in the DFT code, with a search for lower electronic states, 4 runs (9 to 15 atoms): 24 to 42 s each on 8 vCPUs (AMD EPYC, AMD EPYC 9755, Intel Xeon).", "RPBE single point of a molecule in the DFT code, with a search for lower electronic states, 4 runs (9 to 15 atoms): 12 to 23 s each on 8 vCPUs (AMD EPYC, AMD EPYC 9755, Intel Xeon).", "HSE06-D3(BJ) single point of a molecule in the DFT code, with a search for lower electronic states, 2 runs (9 to 15 atoms): 32 to 35 s each on 8 vCPUs (AMD EPYC, AMD EPYC 9755).", "rev-vdW-DF2 single point, with a search for lower electronic states, 3 runs (72 to 78 atoms): 114 to 277 s each on 16 vCPUs (AMD EPYC, AMD EPYC 9755, Intel Xeon 6975P-C).", "RPBE single point, with a search for lower electronic states, 3 runs (72 to 78 atoms): 156 to 345 s each on 16 vCPUs (AMD EPYC, Intel Xeon 6975P-C).", "HSE06-D3(BJ) single point, with a search for lower electronic states, 2 runs (72 to 78 atoms): 49 to 55 s each on one H100.", "rev-vdW-DF2 single points on 4 structures in the DFT code, with a search for lower electronic states (87 atoms): 1,348 s on 16 vCPUs (AMD EPYC 9755).", "RPBE single points on 4 structures in the DFT code, with a search for lower electronic states (87 atoms): 1,105 s on 16 vCPUs (AMD EPYC 9755).", "HSE06-D3(BJ) single points on 4 structures in the DFT code, with a search for lower electronic states (87 atoms): 279 s on one H100.", "r²SCAN+rVV10 force constants by finite differences in the DFT code, 5 runs (72 to 87 atoms): 1,962 to 3,490 s each on 16 vCPUs (AMD EPYC 9755).", "r²SCAN+rVV10 force constants by finite differences in the DFT code, 2 runs (9 to 15 atoms): 83 to 239 s each on 8 vCPUs (AMD EPYC 9755).", "search for bound states with the learned potential PET-MAD and D3(BJ) (87 atoms): 301 s on 16 vCPUs (AMD EPYC).", "HSE06-D3(BJ) single point, with a search for lower electronic states (72 atoms): 69 s on one H200.", "search for low forms with the learned potential PET-MAD and D3(BJ), 2 runs (78 atoms): 531 to 540 s each on 16 vCPUs (AMD EPYC).", "anneals by molecular dynamics, and relaxations with a learned potential, and not DFT (78 atoms): 71 s on one shared H100.", "r²SCAN+rVV10 relaxation of a molecule in the DFT code, with the learned potential OrbMol-v2 choosing the steps, 2 runs (9 to 15 atoms): 18 to 21 s each on 16 vCPUs (AMD EPYC).", "HSE06-D3(BJ) single point of a molecule in the DFT code, with a search for lower electronic states, 2 runs (9 to 15 atoms): 13 to 14 s each on one H200.", "ωB97M-V single point of a molecule in the DFT code, with a search for lower electronic states, 2 runs (9 to 15 atoms): 20 to 21 s each on one H200."]}